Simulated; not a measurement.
{"formula": "C9H10ClCuNO3P", "space_group": "P-1", "property": "electric field gradients and quadrupole couplings", "method": {"name": "r²SCAN+rVV10", "program": "dft", "known_error": "In our tests on 74 crystals, 83 quadrupole couplings of various elements lay typically 10% from the measured ones, and within 25% four times in five, though small ones can be far off."}, "notes": ["The gradients are for atoms at rest. Vzz is the tensor's principal value of largest size. A coupling is the size of eQVzz/h, for the isotope's tabulated quadrupole moment Q (Stone, IAEA, INDC(NDS)-0833, 2021). A site's number counts its element's sites in the structure's order.", "Our tests had no ²H, and no ¹⁴N in a molecule. Where water or a CH₃, NH₃ or NH₄ group turns, a measured coupling is an average, and can be far smaller.", "The remaining notes are on the crystal's structure and ground state.", "r²SCAN+rVV10 puts Cu's and Ag's filled d levels too high, so such a compound's gap is typically 0.6 to 1.1 eV too narrow, and can close."], "caution": "Some of these results are doubtful; see the notes after them.", "values": {"sites": {"N": {"Vzz_1e21_V_per_m2": -4.92, "asymmetry": 0.02, "isotope": "14N", "quadrupole_coupling_size_MHz": 2.43, "highest_NQR_line_MHz": 1.84}, "H1": {"Vzz_1e21_V_per_m2": 2.7, "asymmetry": 0.06, "isotope": "2H", "quadrupole_coupling_size_MHz": 0.186, "highest_NQR_line_MHz": 0.142}, "H2": {"Vzz_1e21_V_per_m2": 2.72, "asymmetry": 0.1, "isotope": "2H", "quadrupole_coupling_size_MHz": 0.188, "highest_NQR_line_MHz": 0.145}, "H3": {"Vzz_1e21_V_per_m2": 2.84, "asymmetry": 0.04, "isotope": "2H", "quadrupole_coupling_size_MHz": 0.196, "highest_NQR_line_MHz": 0.149}, "H4": {"Vzz_1e21_V_per_m2": 2.72, "asymmetry": 0.07, "isotope": "2H", "quadrupole_coupling_size_MHz": 0.188, "highest_NQR_line_MHz": 0.145}, "H5": {"Vzz_1e21_V_per_m2": 2.78, "asymmetry": 0.09, "isotope": "2H", "quadrupole_coupling_size_MHz": 0.192, "highest_NQR_line_MHz": 0.149}, "H6": {"Vzz_1e21_V_per_m2": 2.74, "asymmetry": 0.04, "isotope": "2H", "quadrupole_coupling_size_MHz": 0.189, "highest_NQR_line_MHz": 0.144}, "H7": {"Vzz_1e21_V_per_m2": 3.14, "asymmetry": 0.15, "isotope": "2H", "quadrupole_coupling_size_MHz": 0.217, "highest_NQR_line_MHz": 0.171}, "H8": {"Vzz_1e21_V_per_m2": 2.67, "asymmetry": 0.04, "isotope": "2H", "quadrupole_coupling_size_MHz": 0.184, "highest_NQR_line_MHz": 0.14}, "H9": {"Vzz_1e21_V_per_m2": 2.75, "asymmetry": 0.11, "isotope": "2H", "quadrupole_coupling_size_MHz": 0.19, "highest_NQR_line_MHz": 0.148}, "H10": {"Vzz_1e21_V_per_m2": 2.91, "asymmetry": 0.05, "isotope": "2H", "quadrupole_coupling_size_MHz": 0.201, "highest_NQR_line_MHz": 0.154}, "Cu": {"Vzz_1e21_V_per_m2": -4.68, "asymmetry": 0.59, "Vzz_axis": "towards a neighbouring N", "isotope": "63Cu", "quadrupole_coupling_size_MHz": 24.9, "highest_NQR_line_MHz": 13.1}, "C1": {"Vzz_1e21_V_per_m2": -3.96, "asymmetry": 0.04}, "C2": {"Vzz_1e21_V_per_m2": 2.25, "asymmetry": 0.09}, "C3": {"Vzz_1e21_V_per_m2": 5.0, "asymmetry": 0.12}, "C4": {"Vzz_1e21_V_per_m2": -3.33, "asymmetry": 0.91}, "C5": {"Vzz_1e21_V_per_m2": 3.0, "asymmetry": 0.28}, "C6": {"Vzz_1e21_V_per_m2": 2.67, "asymmetry": 0.31}, "C7": {"Vzz_1e21_V_per_m2": -3.56, "asymmetry": 0.27}, "C8": {"Vzz_1e21_V_per_m2": 1.74, "asymmetry": 0.85}, "C9": {"Vzz_1e21_V_per_m2": 3.47, "asymmetry": 0.11}, "P": {"Vzz_1e21_V_per_m2": -7.53, "asymmetry": 0.24}, "O1": {"Vzz_1e21_V_per_m2": -14.5, "asymmetry": 0.05, "isotope": "17O", "quadrupole_coupling_size_MHz": 8.97, "highest_NQR_line_MHz": 2.69}, "O2": {"Vzz_1e21_V_per_m2": 14.3, "asymmetry": 0.61, "isotope": "17O", "quadrupole_coupling_size_MHz": 8.84, "highest_NQR_line_MHz": 2.49}, "O3": {"Vzz_1e21_V_per_m2": 15.5, "asymmetry": 0.39, "isotope": "17O", "quadrupole_coupling_size_MHz": 9.61, "highest_NQR_line_MHz": 2.8}, "Cl": {"Vzz_1e21_V_per_m2": -4.73, "asymmetry": 0.39, "isotope": "35Cl", "quadrupole_coupling_size_MHz": 9.34, "highest_NQR_line_MHz": 4.79}}}, "structure": {"cell": {"a": 7.13, "b": 7.289, "c": 11.796, "alpha": 78.41, "beta": 86.89, "gamma": 68.19}, "sites": [["N", "2i", 0.0793, 0.2399, 0.4955], ["H", "2i", 0.1144, 0.4821, 0.7389], ["H", "2i", 0.1215, 0.6969, 0.3003], ["H", "2i", 0.1225, 0.8901, 0.8833], ["H", "2i", 0.1351, 0.2511, 0.049], ["H", "2i", 0.2182, 0.4448, 0.2754], ["H", "2i", 0.2345, 0.6618, 0.705], ["H", "2i", 0.2831, -0.0152, 0.3287], ["H", "2i", 0.3147, 0.448, 0.6381], ["H", "2i", 0.3582, 0.5213, 0.3645], ["H", "2i", 0.3446, 0.3519, 0.903], ["Cu", "2i", 0.3102, 0.0645, 0.59], ["C", "2i", 0.0398, 0.6711, 0.5775], ["C", "2i", 0.1842, 0.5591, 0.6705], ["C", "2i", 0.2578, 0.5692, 0.2895], ["C", "2i", 0.2625, 0.704, 0.0925], ["C", "2i", 0.282, 0.8634, 0.8901], ["C", "2i", 0.292, 0.216, 0.0712], ["C", "2i", 0.3595, 0.112, 0.1829], ["C", "2i", 0.3821, 0.7654, 0.9957], ["C", "2i", 0.4129, 0.2731, 0.9872], ["P", "2i", 0.3902, 0.9549, 0.7696], ["O", "2i", 0.0871, 0.7223, 0.0841], ["O", "2i", 0.2213, 0.0667, 0.2531], ["O", "2i", 0.3689, 0.6267, 0.1926], ["Cl", "2i", 0.4283, 0.8028, 0.4796]], "relaxed_in": "r²SCAN+rVV10", "starting_structure": "a measured one from the Crystallography Open Database"}, "ground_state": {"method": "r²SCAN+rVV10", "program": "dft", "energy_above_hull_meV_per_atom": 311, "magnetic_order": "none"}, "notes_on_the_results": {"notes": ["By Löwdin's projections, Cu's d orbitals hold 9.74 electrons, and dxy + dx²−y² − (dxz + dyz)/2 − dz² is +0.10, with z along the axis of Vzz. These counts move charge from anions to cations, so they compare only between sites with like neighbours, and to about 0.03 electron. A positive imbalance makes Vzz more positive, but uneven p orbitals, which aren't counted, often outweigh it.", "Where the asymmetry is near 1, Vzz's sign and axis say little.", "The remaining notes are on the crystal's structure and ground state.", "Its volume ends 6% smaller than in the measured structure from which it began. The calculation leaves out thermal and zero-point expansion."]}, "run_times": {"this_property": ["r²SCAN+rVV10 single point with electric field gradients (52 atoms, 80 k-points): 31 s on 16 vCPUs (Intel Xeon).", "r²SCAN+rVV10 single point (52 atoms, 80 k-points): 29 s on 16 vCPUs (AMD EPYC).", "Together these used 16 vCPU-minutes."]}}